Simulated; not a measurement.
{"formula": "Ga2Se3", "space_group": "I4_1md", "property": "surface energy and band edges", "of": {"face": "(2 1 1)", "terminations": ["half a plane of Ga, with Se at 0.47 Å, Se (out of 3 Se) at 0.75 Å and Se at 1.23 Å beneath it as cut", "2 Se (out of 3 Se), with Ga at 0.57 Å, half a plane of Ga at 0.73 Å and Se at 1.51 Å beneath it as cut"]}, "method": {"name": "r²SCAN+rVV10 on a slab, with HSE06 for the band edges that are marked so", "program": "dft", "known_error": "We haven't tested such a face's values against measurement."}, "notes": ["The cut isn't flat, but goes round some atoms.", "The cut breaks 5.5 Ga–Se (2.36 to 2.46 Å) bonds per nm², for the two new faces together.", "The slab's two sides differ, so its energy and stress are their means, and any pair of numbers is in the order of the terminations.", "The slab is bare and stoichiometric. A learned potential (PET-OMat) chose its cut and starting positions, from which r²SCAN+rVV10 relaxed it, with its middle held. A reconstruction may have been missed.", "The remaining notes are on the crystal's structure and ground state.", "The gap in r²SCAN+rVV10 is typically 20 to 30% too narrow, by our tests."], "caution": "Some of these results are doubtful; see the notes after them.", "values": {"mean_surface_energy_J_per_m2": 0.43, "ionisation_energy_eV": null, "electron_affinity_eV": null, "mean_tensile_surface_stress_averaged_over_directions_N_per_m": 0.1, "outer_atoms_move_out_from_slab_middle_A": [{"Ga": -0.51}, {"Se": {"least": -0.09, "greatest": 0.42}}]}, "structure": {"cell": {"a": 7.072, "c": 10.95}, "sites": [["Ga", "8b", 0, 0.2328, 0], ["Se", "4a", 0, 0, 0.6212], ["Se", "8b", 0, 0.2454, 0.22]], "relaxed_in": "r²SCAN+rVV10", "starting_structure": "a calculated one from the Open Quantum Materials Database", "slab": {"atoms": 60, "thickness_A": 18.2, "surface_cell": {"a": 7.42, "b": 12.45, "gamma": 102.5}}}, "ground_state": {"method": "r²SCAN+rVV10", "program": "dft", "energy_above_hull_meV_per_atom": 27, "magnetic_order": "none"}, "notes_on_the_results": {"notes": ["Once relaxed, the slab seems to have an electric field inside, which tilts its levels from one face to the other. So its levels are unreliable, and aren't given as values.", "Relaxing forms new Ga–Se bonds of 2.31 Å in place of severed ones.", "It moves Ga atoms by up to 1.5 Å, so the values are of a face that has rearranged, and may no longer end as it was cut.", "The remaining notes are on the crystal's structure and ground state.", "The crystal lies 27 meV per atom above another structure of this formula, a measured one (COD 2020137) in space group Cc."]}, "run_times": {"this_property": ["The learned potential PET-OMat, first guess at the structure, which DFT may not use (10 atoms): 9 s on 4 vCPUs (AMD EPYC).", "The learned potential PET-OMat, screening and relaxations of candidate slabs, 3 runs (at most 128 atoms): from 68 s (1 face) to 5.6 min (12 faces) on 16 vCPUs (AMD EPYC), summing to 8.2 min.", "r²SCAN+rVV10 relaxation in a fixed cell, 7 runs (cell with vacuum): from 33 s (30 atoms, 9 k-points, 6 steps) to 12 min (80 atoms, 15 k-points, 11 steps) on 16 vCPUs, summing to 23 min.", "r²SCAN+rVV10 single point, 17 runs: from 14 s (40 atoms, 2 k-points, cell with vacuum) to 6.2 min (80 atoms, 40 k-points, cell with vacuum) on 16 vCPUs (AMD EPYC), summing to 31 min.", "r²SCAN+rVV10 single point, 5 runs: from 11 s (10 atoms, 45 k-points) to 27 s (20 atoms, 30 k-points) on 4 vCPUs (AMD EPYC), summing to 96 s.", "r²SCAN+rVV10 single point with band energies, 3 runs (cell with vacuum): from 58 s (40 atoms, 9 k-points, bands at 20 k-points) to 9.3 min (80 atoms, 40 k-points, bands at 17 k-points) on 16 vCPUs (AMD EPYC), summing to 13 min.", "r²SCAN+rVV10 single point with band energies, 2 runs (10 atoms, bands at 1 k-point): 10 s (3×3×3 k-mesh) and 14 s (75 k-points) on 4 vCPUs (AMD EPYC).", "HSE06 single point with band energies (10 atoms, 75 k-points, bands at 3 k-points): 30 s on 16 vCPUs (AMD EPYC).", "HSE06 single point, 3 runs (cell with vacuum): from 47 s (30 atoms, 4 k-points) to 11 min (60 atoms, 6 k-points) on 16 vCPUs (AMD EPYC), summing to 12 min.", "Together these used 24 vCPU-hours.", "These runs were for 4 cuts of its faces together."]}}